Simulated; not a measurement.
{"formula": "Sr2Rh4InBi3", "space_group": "P-4m2", "property": "electric field gradients and quadrupole couplings", "method": {"name": "r²SCAN", "program": "dft", "known_error": "In our tests on 74 crystals, none a known magnet or with a U, 83 quadrupole couplings lay typically 10% from the measured ones, but small ones can be far off, and in four salts with nearly degenerate d orbitals Fe's Mössbauer splittings were mostly 1.6 to 3 times too large."}, "notes": ["The gradients are for atoms at rest. Vzz is the tensor's principal value of largest size. A coupling is the size of eQVzz/h, for the isotope's tabulated quadrupole moment Q (Stone, IAEA, INDC(NDS)-0833, 2021, and for Bi arXiv:2503.19488). A site's number counts its element's sites in the structure's order. The gradients are calculated with harder PAW data than usual, which can change the gradients at elements other than Bi by about a tenth.", "Spin–orbit coupling is left out, which can move the gradients at and beside In and Bi. In our tests it moved some heavy elements' by next to nothing, and Bi's in Bi₂Se₃ by over half.", "The gradients are those of the magnetic state, whose order, uneven filling of the orbitals or slight distortion can give a site a gradient or an asymmetry that the structure's symmetry forbids. Where it makes a site's atoms differ, the largest is given. An NQR line leaves out the hyperfine field of that order, which would split it."], "caution": "Some of these results are doubtful; see the notes after them.", "structure": {"cell": {"a": 4.623, "c": 10.998}, "sites": [["Sr", "2g", 0, 0.5, 0.2474], ["Rh", "1a", 0, 0, 0], ["Rh", "1b", 0.5, 0.5, 0], ["Rh", "2g", 0, 0.5, 0.6281], ["In", "1c", 0.5, 0.5, 0.5], ["Bi", "1d", 0, 0, 0.5], ["Bi", "2g", 0, 0.5, 0.8708]], "relaxed_in": "r²SCAN", "starting_structure": "a calculated one from the Alexandria database"}, "values": {"sites": {"Sr": {"Vzz_1e21_V_per_m2": -0.83, "asymmetry": 0.62, "isotope": "87Sr", "quadrupole_coupling_size_MHz": 6.14, "highest_NQR_line_MHz": 0.99}, "Rh1": {"Vzz_1e21_V_per_m2": -1.28, "asymmetry": 0.0}, "Rh2": {"Vzz_1e21_V_per_m2": -0.51, "asymmetry": 0.0}, "Rh3": {"Vzz_1e21_V_per_m2": 5.25, "asymmetry": 0.07}, "In": {"Vzz_1e21_V_per_m2": -4.07, "asymmetry": 0.0, "isotope": "115In", "quadrupole_coupling_size_MHz": 75.9, "highest_NQR_line_MHz": 12.6}, "Bi1": {"Vzz_1e21_V_per_m2": -25.3, "asymmetry": 0.0, "Vzz_axis": "along c", "isotope": "209Bi", "quadrupole_coupling_size_MHz": 258, "highest_NQR_line_MHz": 43.0}, "Bi2": {"Vzz_1e21_V_per_m2": -9.32, "asymmetry": 0.37, "Vzz_axis": "along c (towards a neighbouring Rh)", "isotope": "209Bi", "quadrupole_coupling_size_MHz": 95.1, "highest_NQR_line_MHz": 15.7}}}, "ground_state": {"method": "r²SCAN", "program": "dft", "energy_above_hull_meV_per_atom": 48, "magnetic_order": "antiferromagnetic", "kind_of_order_is_decided_in_this_method": false}, "notes_on_the_results": {"notes": ["By Löwdin's projections, Bi1's p orbital along the axis of Vzz holds 1.19 electrons, and the two across it 1.02 each on average; Bi2's p orbital along the axis of Vzz holds 1.10 electrons, and the two across it 1.12 each on average. These counts move charge from anions to cations, so they compare only between sites with like neighbours, and to about 0.03 electron. In our tests an imbalance of under 0.2 electron followed the gradient poorly.", "At Sr, Rh1, Rh2, Rh3 and In, a coarser mesh of k-points may change the gradient by up to a quarter, or by 0.04 × 10²¹ V/m² where it is small.", "The remaining notes are on the crystal's structure and ground state.", "The magnetic order is undecided, since the lowest states are too close to rank with confidence. DFT often gives a metal weak moments that the real one lacks, so this one's may not be real."]}, "run_times": {"this_property": ["r²SCAN single point with electric field gradients, 2 runs (20 atoms, spin-polarised, 800 eV cutoff): 3.2 min (256 k-points) and 5.8 min (392 k-points) on 16 vCPUs (AMD EPYC).", "r²SCAN single point (20 atoms, 256 k-points, spin-polarised): 90 s on 16 vCPUs (AMD EPYC).", "Together these used 2.8 vCPU-hours."]}}